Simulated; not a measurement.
{"film": "amorphous InGaZnO₄ (cooled at 270 K/ps)", "defect": "one added H", "method": "Plane-wave PAW DFT in VASP 6.6.1, with the potentials In_d, Ga_d_GW, Zn, O and H, at 450 eV, in a periodic amorphous cell of about 72 metal atoms, made self-consistent at the one k-point (¼, ¼, ¼). Each run begins with a rough one in PBEsol, which in a charged cell gives a BRMIX warning, as it starts from neutral atoms. Every run is a single point at a structure that r²SCAN relaxed in our DFT code, in a cell that a learned potential had quenched. A defect's structure is a minimum from a search about one site. It needn't be the lowest there, nor its charge the stable one. The cell has one defect for about 100 O, and a uniform background cancels any charge. Its O are matched to the perfect film's by the least movement, which also names any vacant site, and a distance from the defect is from the nearest of that site and its H. r²SCAN and LAK are meta-GGAs, and HSE06 is a screened hybrid. A quadrupole coupling, as NMR sees it, is C_Q = eQV_zz/h, where V_zz is the largest principal value in size of the electric field gradient at the nucleus, with the atoms at rest and no spin. η is that tensor's asymmetry, from 0 to 1, and near 1 the sign of C_Q means little. Q is 2.85783 for ²H, −25.58 for ¹⁷O, 772 for ¹¹⁵In, 107 for ⁷¹Ga and 122 for ⁶⁷Zn, in mb (Pyykkö, Mol. Phys. 116, 1328, 2018), the last good to 8%. The cores are frozen, so their polarisation is left out. The atoms described are any H, any hydroxyl's O, the nearest metal to any H on metal and, where electrons are trapped, the nearby metal or pair of metals whose spheres gain most s electrons in r²SCAN. Beside an H, those must also match the metals that hold the electrons in our DFT code. If that leaves no O or no metal, the most changed one is added, which is that within 4 Å whose 1s level the defect moves most, up or down. In, Ga and Zn count as bonded to O within 2.65, 2.35 and 2.5 Å, and to H within 2.45, 2.2 and 2.25, and H to O within 1.3.", "film's_making": "The film is modelled by 8 cubic, periodic and stoichiometric cells of 168 atoms, with no surface and no hydrogen of their own. A learned potential cooled each from a melt, at 270 K/ps from 1,900 to 700 K, at no pressure. r²SCAN relaxed the cells to zero pressure, though a cube keeps a shear stress of about 1 GPa, and aged them: it put a vacancy (neutral, and +2) or a proton at each O, or a hydride beside each metal atom, relaxed, undid that and relaxed again, and kept any form that was over 0.04 eV lower with no O–O or metal–metal bond. A wider search can still find lower ones. A sputtered or ALD film isn't made so, and its structure may differ.", "known_errors": "Against PySCF's r²SCAN with all electrons in 11 small molecules, the gradients at In, Ga and Zn were on average 10 to 12% too small with the usual potentials, and 2 to 4% with semicore ones, which free the next s and p shells. With either they were about 4% too small at O, and 3% too large at H. In four cells of amorphous InGaZnO₄, semicore potentials raised In's by 10%, Ga's by 9% and Zn's by 4%. No value here is corrected for that. In five defects' cells with the usual potentials, a cutoff of 600 eV or four k-points moved an element's in r²SCAN by under 1% on average. No larger cell was tried, and no second code has repeated a film.", "lab_check": "Against seven measured couplings of Zn, Ga and O in crystalline oxides and hydroxides, r²SCAN's median miss was 20%, which misses our bar of 15%, LAK's 20% and HSE06's 18%. r²SCAN's were 20 to 26% too small at three Ga, 43% at the one Zn, and up to 17% too large at three O. With semicore potentials, which we tried afterwards, its median miss was 18%. We found none at In or H, or in a film.", "series": "Quadrupole couplings: added H atoms in amorphous InGaZnO₄ (cooled at 270 K/ps)", "cell": {"name": "cell 6, site 80", "atoms_with_no_defect": "In24 Ga24 Zn24 O96", "side_Å": 12.91, "film's_density_g/cm³": 5.75}, "charge": "−1", "hydrogen_is": "H on metal", "atoms_within_4_Å_of_the_defect_or_described_below,_by_their_numbers_in_this_cell,_xyz_in_Å": "H 168: 0.00 0.00 0.00; In 18: 1.63 0.48 -0.46; O 77: -1.42 0.43 2.01; O 80: -2.06 1.60 -0.80; In 2: -1.43 -2.16 1.06; O 124: 1.51 -0.96 -2.16; O 115: 2.63 -0.99 0.68; O 99: 0.59 -2.84 0.35; Zn 53: 1.50 -1.82 1.96; O 72: 2.08 2.00 1.08; O 108: -2.67 -1.54 -0.43; Ga 46: 1.02 -2.58 -1.46; O 160: 1.13 2.64 -1.41; Zn 48: -3.26 0.29 -0.05; Ga 42: -1.32 2.23 2.17; Ga 31: 1.11 3.33 0.36; O 104: -0.28 -2.10 2.85; O 157: -0.65 3.38 0.92; Zn 52: 0.12 -0.47 -3.56; O 146: -0.67 -2.91 -2.23; O 141: -1.87 -0.58 -3.33; O 92: 3.41 0.94 -1.64", "about_this_form": ["This form came from a search for H on metal, which usually isn't the lowest at this charge: in r²SCAN a hydroxyl beside a metal–metal bond is often lower."], "nuclei": [{"nucleus": "²H of atom 168", "is": "an H on metal", "neighbours_(and_how_many_O_each_metal_has)": "In at 1.76 Å (5 O); nearest O at 2.50 and 2.73 Å", "C_Q_MHz": {"r²SCAN": 0.055, "LAK": 0.058, "HSE06": 0.056}, "η": {"r²SCAN": 0.04, "LAK": 0.05, "HSE06": 0.04}}, {"nucleus": "¹⁷O of atom 72", "is": "the most changed O within 4 Å", "neighbours_(and_how_many_O_each_metal_has)": "Ga at 1.80 Å (4 O), In at 2.05 Å (5 O), In at 2.21 Å (5 O)", "from_the_defect_Å": 3.08, "in_the_perfect_film": "Ga at 1.82 Å (4 O), In at 2.09 Å (5 O), In at 2.12 Å (5 O)", "moved_from_there_Å": 0.07, "in_the_perfect_film_in_r²SCAN": {"C_Q_MHz": 5.46, "η": 0.29}, "C_Q_MHz": {"r²SCAN": 5.4, "LAK": 4.99, "HSE06": 5.67}, "η": {"r²SCAN": 0.56, "LAK": 0.54, "HSE06": 0.58}}, {"nucleus": "¹¹⁵In of atom 18", "is": "the nearest metal to an H on metal", "neighbours": "O at 2.11, 2.19, 2.21, 2.23 and 2.41 Å; H at 1.76 Å; nearest metal Ga at 3.01 Å", "from_the_defect_Å": 1.76, "in_the_perfect_film": "O at 2.04, 2.08, 2.11, 2.12 and 2.25 Å; nearest metal Ga at 2.98 Å", "moved_from_there_Å": 0.23, "in_the_perfect_film_in_r²SCAN": {"C_Q_MHz": 214, "η": 0.73}, "C_Q_MHz": {"r²SCAN": -320, "LAK": -318, "HSE06": -337}, "η": {"r²SCAN": 0.21, "LAK": 0.21, "HSE06": 0.21}}], "other_atoms_within_4_Å": {"columns": "the atom (and its neighbours), its distance from the defect in Å, C_Q in MHz in the perfect film in r²SCAN, the same here in r²SCAN, LAK and HSE06, and η here in r²SCAN", "rows": ["O 77 (Ga2) 2.50 4.62 -5.07 -4.85 5.27 1.00", "O 80 (In2Zn) 2.73 3.71 4.23 4.00 4.38 0.45", "In 2 (5 O) 2.80 -238 -312 -311 -332 0.18", "O 124 (In2GaZn, was InGaZn) 2.81 5.24 2.44 2.37 2.49 0.36", "O 115 (In2Zn) 2.89 4.90 4.52 4.14 4.78 0.50", "O 99 (InGaZn2) 2.92 3.04 3.80 3.74 3.86 0.66", "Zn 53 (4 O) 3.06 39.4 40.8 41.6 41.0 0.40", "O 108 (In2Zn) 3.11 5.64 5.28 -4.94 5.54 0.97", "Ga 46 (4 O) 3.14 10.8 -15.1 -15.2 -15.8 0.38", "O 160 (In2Ga2) 3.20 3.53 3.25 3.00 3.45 0.87", "Zn 48 (4 O) 3.28 23.6 21.8 22.2 22.4 0.71", "Ga 42 (4 O) 3.37 -19.2 -21.4 -21.5 -22.5 0.40", "Ga 31 (4 O) 3.52 18.4 15.6 15.6 16.1 0.97", "O 104 (InGa2Zn) 3.55 -2.58 -3.21 -3.07 -3.36 0.61", "O 157 (InGa2) 3.56 4.79 4.95 4.61 5.16 0.65", "Zn 52 (5 O) 3.59 33.4 24.7 25.4 24.9 0.62", "O 146 (InGa2Zn) 3.73 3.45 3.34 3.22 3.45 0.78", "O 141 (In2Zn2) 3.86 -2.62 2.98 2.79 3.15 0.79", "O 92 (In3) 3.90 4.62 3.78 3.53 3.94 0.36"]}, "run_times": ["r²SCAN ground state, with core levels and field gradients, in VASP, 2 runs (168 to 169 atoms): 670 to 891 s each on 16 vCPUs (AMD EPYC, Intel Xeon).", "LAK ground state, with core levels and field gradients, in VASP (169 atoms): 813 s on 16 vCPUs (AMD EPYC).", "HSE06 ground state, with core levels and field gradients, in VASP (169 atoms): 3,647 s on 16 vCPUs (Intel Xeon)."]}